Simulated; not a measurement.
{"series": "Hf0.5Zr0.5O2 with n Ti on cation sites, in a cell of 32 formula units, as a (111) film at +2% strain", "what_changes": "the number n", "about": "These values are gathered from the members' own records, and the series may have further members that aren't given here. A pair of members is compared in the methods that have both. The methods disagree on it if two put it in opposite orders, each by more than any stated margin, and it's otherwise too close to tell if one is within that margin. Signs are counted likewise. A percentage is null where the mean size is within the margin. Agreement between methods doesn't show that they're right.", "quantities": [{"quantity": "the monoclinic (P2₁/c) phase's energy over that of the polar phase in the film's named orientation, in meV per formula unit"}, {"quantity": "the tetragonal (P4₂/nmc) phase's energy over that of the polar phase in the film's named orientation, in meV per formula unit"}, {"quantity": "the best-oriented polar phase's energy over that of the polar phase in the film's named orientation, in meV per formula unit"}, {"quantity": "the polar phase's gap, in eV", "methods_and_checks": ["DFT, from structures that the learned potential PET-MAD proposed. Each semilocal functional has its own relaxations, and any other method is a single point on those of r²SCAN+rVV10. A film is a bulk cell, strained from its own composition's stress-free polar phase. The gap counts a defect's level. The nearest checks against measurements follow. The HSE06 gap, against a film of Hf0.5Zr0.5O2: 6% too high on 1 value (mark 10%). This met our marks."], "agreement": {"margin": 0.03, "all methods": {"on_each_pair's_order": {"agree": 2, "disagree": 1}}}}, {"quantity": "the barrier to uniform reversal by the tetragonal structure, in meV per formula unit"}, {"quantity": "the barrier to uniform reversal across the cation planes, in meV per formula unit"}, {"quantity": "the barrier on the lowest free path found, in meV per formula unit"}, {"quantity": "the polarisation that reverses by the tetragonal structure, in μC/cm²", "methods_and_checks": ["DFT, from structures that the learned potential PET-MAD proposed. Each semilocal functional has its own relaxations, and any other method is a single point on those of r²SCAN+rVV10. A film is a bulk cell, strained from its own composition's stress-free polar phase. The nearest checks against measurements follow, for r²SCAN+rVV10. The polarisation by the tetragonal route, against spontaneous ones inferred from Y-doped HfO2 films: 12% off on 3 values (mark 20%). This met our marks. That polarisation, against √3 times the remanent one of (111) HfO2 films with Ce, Y or Zr: 2.1 times as large on 5 values (mark 20%); the changes are 46% off; 2 of 2 go the right way. This missed our marks. A remanent value counts only the part of a film that is polar and switches."], "agreement": {"margin": 0.3, "all methods": {"on_each_pair's_order": {"agree": 3, "disagree": 0}}}}, {"quantity": "the polarisation that reverses across the cation planes, in μC/cm²", "methods_and_checks": ["DFT, from structures that the learned potential PET-MAD proposed. Each semilocal functional has its own relaxations, and any other method is a single point on those of r²SCAN+rVV10. A film is a bulk cell, strained from its own composition's stress-free polar phase. The nearest checks against measurements follow, for r²SCAN+rVV10. The polarisation by the tetragonal route, against spontaneous ones inferred from Y-doped HfO2 films: 12% off on 3 values (mark 20%). This met our marks. That polarisation, against √3 times the remanent one of (111) HfO2 films with Ce, Y or Zr: 2.1 times as large on 5 values (mark 20%); the changes are 46% off; 2 of 2 go the right way. This missed our marks. A remanent value counts only the part of a film that is polar and switches."], "agreement": {"margin": 0.3, "all methods": {"on_each_pair's_order": {"agree": 3, "disagree": 0}}}}]}